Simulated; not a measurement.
{"formula": "Ba3Hf2O7", "space_group": "I4/mmm", "property": "point defect", "of": {"defect": "Nb on Hf's site"}, "method": {"name": "r²SCAN supercell at one k-point, searched from several starting structures in PBEsol, relaxed in VASP, given its energies by single points in our DFT code, corrected for its size, and set against HSE06's band edges", "program": "VASP 6.6.1 for the supercells' structures, with our DFT code for their energies, our DFT code for the band edges and the permittivity, and pydefect 0.10.1 for the correction", "known_error": "Twenty donors' levels were 0.15 eV from measured ones on average, but the seven deeper than 0.1 eV were 0.4 off and the worst 1.4; formation energies were 0.5 eV off for Schottky and Frenkel pairs, nearly all in halides, and a like calculation of neutral oxygen vacancies was 0.8 eV off. All those tests but the oxygen vacancies' had VASP's energies for the supercells, and not our DFT code's. The cells weren't relaxed again in our DFT code, which would usually change the energies only slightly. A capture's relaxation and emission peak are more sensitive to that."}, "notes": ["Charges from +1 to −3 were calculated, in a supercell of 108 atoms whose images lie 12.5 Å apart. There, at one mean-value k-point, away from Γ, VASP relaxed 20 defect structures with PBEsol, and then, with r²SCAN, the best at each charge that the defect held. A relaxation stops, often at its first step in the second functional, once it is predicted to gain under 4 meV more in the first or 8 meV in the second, and that gain is counted. One that runs out of steps may have up to 50 meV left. The size correction (after Kumagai and Oba) uses a static permittivity of 22 to 34 by axis.", "The remaining notes are on the crystal's structure and ground state.", "The gap in r²SCAN is typically 20 to 30% too narrow, by our tests."], "caution": "Some of these results are doubtful; see the notes after them.", "structure": {"cell": {"a": 4.174, "c": 21.815}, "sites": [["Ba", "2a", 0, 0, 0], ["Ba", "4e", 0, 0, 0.1861], ["Hf", "4e", 0, 0, 0.4032], ["O", "2b", 0, 0, 0.5], ["O", "4e", 0, 0, 0.3078], ["O", "8g", 0, 0.5, 0.0958]], "relaxed_in": "r²SCAN", "starting_structure": "a calculated one from the Materials Project"}, "values": {"host_band_gap_eV": 5.19, "stable_charges": [1, 0, -1, -2], "further_charges_may_be_stable": true, "transition_levels": [{"charges": "+1/0", "above_valence_band_eV": 4.08, "below_conduction_band_eV": 1.11}, {"charges": "0/-1", "above_valence_band_eV": 4.66, "below_conduction_band_eV": 0.53}, {"charges": "-1/-2", "above_valence_band_eV": 4.91, "below_conduction_band_eV": 0.28}], "formation_energy_with_fermi_level_at_valence_band_top_eV": {"+1": -3.73, "0": 0.35, "-1": 5.0, "-2": 9.91}, "formation_energy_with_fermi_level_in_mid_gap_eV": -1.14, "growth_for_these_energies": {"favours_the_defect": "most", "chemical_potentials_from_elements_at_0_K_eV": {"Nb": 0.0, "Hf": -2.72}, "in_equilibrium_with": ["solid Ba₂HfO₄ from the Materials Project", "solid BaNbO₃ from the Materials Project"]}, "unpaired_electrons": {"+1": 0, "0": 1, "-1": 2, "-2": 3}, "capture_of_a_carrier": {"charge_before": 0, "captures": "hole", "zero_phonon_line_eV": 4.08, "relaxation_energy_eV": null, "mean_phonon_energy_meV": null, "huang_rhys_factor": null, "classical_barrier_to_nonradiative_capture_eV": null, "emission_peak_if_radiative_eV": null, "emission_width_at_300_K_eV": null}}, "ground_state": {"method": "r²SCAN", "program": "our DFT code", "energy_above_hull_meV_per_atom": 0, "magnetic_order": "none"}, "notes_on_the_results": {"notes": ["Aligned by the mean electrostatic potential, HSE06's valence-band top lies 0.71 eV below r²SCAN's, and its conduction-band bottom 0.33 eV above r²SCAN's, whose gap is 4.14 eV with the supercell's settings. These values leave out spin–orbit coupling, which narrows the ground state's gap by 0.04 eV. Unless it is said below, a deep level stays put while those edges move, so its depth changes by that edge's shift.", "The formation energies and levels are from single points in our DFT code with r²SCAN, at the same k-point, on the structures that VASP relaxed: the perfect cell's and the defect's at charges of +1, 0, −1, −2 and −3. The elements' energies are our DFT code's too, as the chemical potentials are. The structures, the spins, the orbitals that decide which states count and the relaxation that follows a capture are VASP's. So are r²SCAN's own gap and band edges above, and the energy by which the perfect crystal traps a carrier, which therefore compares only roughly with the energies here.", "At a charge of +1, it has 6 O at 2.00 to 2.04 Å, where Hf had 6 O at 2.08 to 2.11 Å. At a charge of 0, with one unpaired electron and 81% of the atoms' spin on one Nb, it has 6 O at 2.01 to 2.12 Å, where Hf had 6 O at 2.08 to 2.11 Å. At a charge of −1, with two unpaired electrons and 83% of the atoms' spin on one Nb, it has 6 O at 2.12 to 2.15 Å, where Hf had 6 O at 2.08 to 2.11 Å. At a charge of −2, with three unpaired electrons and 77% of the atoms' spin on one Nb, it has 6 O at 2.17 to 2.23 Å, where Hf had 6 O at 2.08 to 2.11 Å.", "At a charge of 0 the defect can capture a hole from the valence-band top, which frees 4.08 eV. The energy that the atoms then give to phonons is too sensitive to the small forces that were left on the initial structure, so it isn't given, and nor is what follows from it. Any error in HSE06's gap passes into these energies. Transitions within Nb's own d or f shells weren't calculated. The hole is taken from its band's edge, though by this method it first traps itself in this crystal, by 0.48 eV, which would lower the zero-phonon line by as much.", "Where Nb has a partly filled d or f shell, its levels are less sure, since r²SCAN misplaces such a shell. At a charge of −3 a state with two unpaired electrons lay lowest in PBEsol, but had some of its charge in a band. So the one that was kept, with no unpaired electrons, may be an excited state, and that charge more stable than it seems. That near the conduction-band bottom, and at so high a charge, (−1/−2) may not lie in the gap at all, given the error of the correction for the cell's size.", "With the Fermi level at the valence-band top, the formation energy is 16.26 eV at a charge of −3. By these runs that charge is never stable, and in a larger cell the defect may not keep it.", "O₂ is taken as no richer than at 1000 K and 1 bar, and all else is at 0 K. With the Fermi level less than 3.73 eV above the valence-band top, or less than 0.23 eV below the conduction-band bottom, its energy is below zero, so it would form until it had pushed the Fermi level back.", "The level (−1/−2) lies inside r²SCAN's own conduction band, and would leave the gap if it moved with that edge to HSE06's. Each charge's spin was chosen at a k-point that splits degenerate levels, and in PBEsol unless another came close there, so a higher one may be the true one. Only the nearest neighbours are listed, so longer bonds may be left out. HSE06 often makes so wide a gap too narrow, by a few tenths of an eV or, in the widest, by over 2 eV, so levels may lie further from one edge or both than is given, and one just inside the true gap may be missed. The edges' error also passes into the formation energies of charged states, and of those with a shallow or localised carrier."]}, "run_times": {"this_property": ["Our DFT code, r²SCAN single point, 7 runs: from 14 s (12 atoms, 64 k-points) to 9.8 min (108 atoms, 1 k-point, spin-polarised, charged cell) on 4 vCPUs, summing to 25 min.", "Our DFT code, HSE06 single point with band energies (12 atoms, 25 k-points, bands at 5 k-points): 24 s on 16 vCPUs (AMD EPYC).", "Our DFT code, r²SCAN single point with band energies (12 atoms, 147 k-points, bands at 4 k-points): 14 s on 4 vCPUs (Intel Xeon Platinum 8488C).", "Our DFT code, r²SCAN DFPT Γ-point phonons, permittivity and Born charges with their ground state (12 atoms, 64 k-points, further k-points of its own for the field's response): 27 s on 16 vCPUs (Intel Xeon).", "pydefect, finite-size charge corrections, 25 runs: 2 to 3 s each on 4 vCPUs, summing to 57 s.", "Its runs, timed or not, include those on the perfect crystal, and any on an element, but not those behind its hull of competing phases."]}}